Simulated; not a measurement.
{"formula": "VCo3", "space_group": "P6_3/mmc", "property": "relaxed structure and ground state", "method": {"name": "vdW-DF3-opt2", "program": "VASP 6.6.1", "in_general": "The crystal is relaxed with density functional theory in VASP, a plane-wave PAW code, using vdW-DF3-opt2, a nonlocal van der Waals functional, with spin. DFT starts from a learned potential's guess (PET-MAD or PET-OMat) where that lies near the starting structure, and from the starting structure too where the guess goes far. A few collinear magnetic orders are tried wherever a moment survives, and the relaxation keeps the starting symmetry unless such an order lowers it. All this is at 0 K, for perfectly ordered crystals, without zero-point energy, spin–orbit coupling or a Hubbard U. VASP gives the energies, forces and stresses, and our own optimiser moves the atoms and the cell, with the stress corrected for the finite cutoff."}, "values": {"volume_Å3_per_atom": 10.58, "density_g_per_cm3": 8.94, "formation_energy_eV_per_atom": -0.213, "band_gap_eV": 0.0, "magnetic_order": "none"}, "structure": {"cell": {"a": 4.936, "c": 12.03}, "sites": [["V", "2b", 0, 0, 0.25], ["V", "4f", "1/3", "2/3", 0.0891], ["Co", "6h", 0.5045, 0.009, 0.25], ["Co", "12k", 0.1661, 0.3322, 0.5826]], "relaxed_in": "vdW-DF3-opt2", "starting_structure": "a calculated one from the Materials Project", "before_relaxation": {"space_group": "P6_3/mmc", "cell": {"a": 4.924, "c": 12.012}, "sites": [["V", "2b", 0, 0, 0.25], ["V", "4f", "1/3", "2/3", 0.089], ["Co", "6h", 0.5047, 0.0094, 0.25], ["Co", "12k", 0.1662, 0.3324, 0.5825]]}}, "notes_on_the_results": {"notes": ["Relaxed VCo₃: space group P6_3/mmc, 24 atoms in the primitive cell, 10.58 Å³ per atom, 8.94 g/cm³", "Neighbours: V1 has 12 Co (6 at 2.46 and 6 at 2.47 Å) [anticuboctahedron]. V2 has 12 Co (3 at 2.43, 6 at 2.47 and 3 at 2.51 Å) [cuboctahedron]. Co1 has 8 Co (2 at 2.40, 4 at 2.46 and 2 at 2.53 Å) and 4 V (2 at 2.43 and 2 at 2.47 Å) [anticuboctahedron]. Co2 has 8 Co (2 at 2.44, 4 at 2.46 and 2 at 2.48 Å) and 4 V (1 at 2.46, 2 at 2.47 and 1 at 2.51 Å) [cuboctahedron]. The shortest V–V distance is 3.45 Å.", "Formation energy: −0.213 eV per atom, from bcc V (space group Im-3m) and ferromagnetic hcp Co (space group P6_3/mmc).", "Magnetism: no moments. No lower state came from starting with parallel or opposed spins.", "Band gap (vdW-DF3-opt2): none, so it is a metal. The density of states at the Fermi level, averaged over about 0.1 eV, is 0.70 per eV per atom."]}, "run_times": {"this_calculation": ["VASP, vdW-DF3-opt2 single point, 13 runs: from 3.4 min (24 atoms, 147 k-points, light settings) to 1.8 h (48 atoms, 72 k-points, spin-polarised, light settings) on 32 vCPUs, summing to 3.7 h.", "The learned potential PET-OMat, finite-difference Hessian to precondition DFT's relaxation (24 atoms): 9 s on 4 vCPUs (Intel Xeon).", "VASP, vdW-DF3-opt2 relaxation (24 atoms, 108 k-points, 4 steps): 20 min on 32 vCPUs (AMD EPYC).", "VASP, vdW-DF3-opt2 single point with band energies (24 atoms, 256 k-points, bands at 72 k-points): 32 min on 32 vCPUs (AMD EPYC).", "Together these used 146 vCPU-hours."]}}